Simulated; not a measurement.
{"formula": "CH6LiN5O5", "space_group": "P2_1/c", "property": "electric field gradients and quadrupole couplings", "method": {"name": "r²SCAN+rVV10", "program": "dft", "known_error": "In our tests on 74 crystals, 83 quadrupole couplings of various elements lay typically 10% from the measured ones, and within 25% four times in five, though small ones can be far off."}, "notes": ["The gradients are for atoms at rest. Vzz is the tensor's principal value of largest size. A coupling is the size of eQVzz/h, for the isotope's tabulated quadrupole moment Q (Stone, IAEA, INDC(NDS)-0833, 2021). A site's number counts its element's sites in the structure's order.", "Our tests had no ²H, and no ¹⁴N in a molecule. Where water or a CH₃, NH₃ or NH₄ group turns, a measured coupling is an average, and can be far smaller.", "The remaining notes are on the crystal's structure and ground state.", "In a crystal of molecules, the gap in r²SCAN+rVV10 was typically 35 to 45% narrower than by G₀W₀ in our tests."], "caution": "Some of these results are doubtful; see the notes after them.", "structure": {"cell": {"a": 7.544, "b": 12.799, "c": 7.144, "beta": 99.14}, "sites": [["Li", "4e", 0.0166, 0.0904, 0.2389], ["C", "4e", 0.4212, 0.1055, 0.3308], ["O", "4e", 0.0779, 0.6318, 0.0349], ["O", "4e", 0.0928, 0.6615, 0.4847], ["O", "4e", 0.0896, 0.0509, 0.7939], ["O", "4e", 0.2431, 0.2404, 0.3887], ["O", "4e", 0.4733, 0.7463, 0.9904], ["N", "4e", 0.2858, 0.0489, 0.2427], ["N", "4e", 0.3652, 0.5359, 0.6879], ["N", "4e", 0.3962, 0.2048, 0.4157], ["N", "4e", 0.4207, 0.5604, 0.1656], ["N", "4e", 0.4592, 0.0289, 0.7578], ["H", "4e", 0.0185, 0.6017, 0.9139], ["H", "4e", 0.0421, 0.0989, 0.8822], ["H", "4e", 0.0933, 0.738, 0.5042], ["H", "4e", 0.2019, 0.605, 0.0599], ["H", "4e", 0.2092, 0.6342, 0.5456], ["H", "4e", 0.2185, 0.0635, 0.8066]], "relaxed_in": "r²SCAN+rVV10", "starting_structure": "a measured one from the Crystallography Open Database"}, "values": {"sites": {"Li": {"Vzz_1e21_V_per_m2": 0.079, "asymmetry": 0.36, "isotope": "7Li", "quadrupole_coupling_size_MHz": 0.077, "highest_NQR_line_MHz": 0.039}, "C": {"Vzz_1e21_V_per_m2": 1.41, "asymmetry": 0.26}, "O1": {"Vzz_1e21_V_per_m2": -11.5, "asymmetry": 0.93, "isotope": "17O", "quadrupole_coupling_size_MHz": 7.11, "highest_NQR_line_MHz": 1.9}, "O2": {"Vzz_1e21_V_per_m2": -12.1, "asymmetry": 0.87, "isotope": "17O", "quadrupole_coupling_size_MHz": 7.49, "highest_NQR_line_MHz": 2.02}, "O3": {"Vzz_1e21_V_per_m2": -12.2, "asymmetry": 0.9, "isotope": "17O", "quadrupole_coupling_size_MHz": 7.58, "highest_NQR_line_MHz": 2.04}, "O4": {"Vzz_1e21_V_per_m2": -22.1, "asymmetry": 0.68, "isotope": "17O", "quadrupole_coupling_size_MHz": 13.7, "highest_NQR_line_MHz": 3.81}, "O5": {"Vzz_1e21_V_per_m2": -22.6, "asymmetry": 0.62, "isotope": "17O", "quadrupole_coupling_size_MHz": 14.0, "highest_NQR_line_MHz": 3.94}, "N1": {"Vzz_1e21_V_per_m2": -8.16, "asymmetry": 0.36, "Vzz_axis": "at 41° to its shortest bond (to C)", "isotope": "14N", "quadrupole_coupling_size_MHz": 4.03, "highest_NQR_line_MHz": 3.39}, "N2": {"Vzz_1e21_V_per_m2": -8.84, "asymmetry": 0.53, "Vzz_axis": "at 53° to its shortest bond (to N)", "isotope": "14N", "quadrupole_coupling_size_MHz": 4.37, "highest_NQR_line_MHz": 3.85}, "N3": {"Vzz_1e21_V_per_m2": -1.67, "asymmetry": 0.23, "Vzz_axis": "at 62° to its shortest bond (to O)", "isotope": "14N", "quadrupole_coupling_size_MHz": 0.824, "highest_NQR_line_MHz": 0.664}, "N4": {"Vzz_1e21_V_per_m2": -8.16, "asymmetry": 0.34, "Vzz_axis": "at 41° to its shortest bond (to C)", "isotope": "14N", "quadrupole_coupling_size_MHz": 4.03, "highest_NQR_line_MHz": 3.37}, "N5": {"Vzz_1e21_V_per_m2": -8.82, "asymmetry": 0.53, "Vzz_axis": "at 53° to its shortest bond (to N)", "isotope": "14N", "quadrupole_coupling_size_MHz": 4.36, "highest_NQR_line_MHz": 3.85}, "H1": {"Vzz_1e21_V_per_m2": 3.12, "asymmetry": 0.11, "isotope": "2H", "quadrupole_coupling_size_MHz": 0.216, "highest_NQR_line_MHz": 0.168}, "H2": {"Vzz_1e21_V_per_m2": 3.05, "asymmetry": 0.12, "isotope": "2H", "quadrupole_coupling_size_MHz": 0.211, "highest_NQR_line_MHz": 0.164}, "H3": {"Vzz_1e21_V_per_m2": 3.02, "asymmetry": 0.13, "isotope": "2H", "quadrupole_coupling_size_MHz": 0.209, "highest_NQR_line_MHz": 0.164}, "H4": {"Vzz_1e21_V_per_m2": 3.19, "asymmetry": 0.1, "isotope": "2H", "quadrupole_coupling_size_MHz": 0.221, "highest_NQR_line_MHz": 0.171}, "H5": {"Vzz_1e21_V_per_m2": 3.44, "asymmetry": 0.11, "isotope": "2H", "quadrupole_coupling_size_MHz": 0.238, "highest_NQR_line_MHz": 0.185}, "H6": {"Vzz_1e21_V_per_m2": 3.65, "asymmetry": 0.1, "isotope": "2H", "quadrupole_coupling_size_MHz": 0.252, "highest_NQR_line_MHz": 0.196}}}, "ground_state": {"method": "r²SCAN+rVV10", "program": "dft", "energy_above_hull_meV_per_atom": 331, "magnetic_order": "none"}, "notes_on_the_results": {"notes": ["By Löwdin's projections, N1's p orbital along the axis of Vzz holds 1.54 electrons, and the two across it 1.13 each on average; N2's p orbital along the axis of Vzz holds 1.46 electrons, and the two across it 1.06 each on average; N5's p orbital along the axis of Vzz holds 1.47 electrons, and the two across it 1.07 each on average. These counts move charge from anions to cations, so they compare only between sites with like neighbours, and to about 0.03 electron. In our tests such counts followed large changes of a gradient, but not always those of about 10%.", "Where the asymmetry is near 1, Vzz's sign and axis say little.", "The remaining notes are on the crystal's structure and ground state.", "Its volume ends 6% smaller than in the measured structure from which it began. The calculation leaves out thermal and zero-point expansion."]}, "run_times": {"this_property": ["r²SCAN+rVV10 single point with electric field gradients (72 atoms, 60 k-points): 18 s on 16 vCPUs (AMD EPYC).", "r²SCAN+rVV10 single point (72 atoms, 60 k-points): 54 s on 16 vCPUs (Intel Xeon).", "Together these used 19 vCPU-minutes."]}}